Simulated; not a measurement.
{"formula": "Co5Ir", "space_group": "C2/m", "property": "Mössbauer parameters", "of": {"nucleus": "193Ir"}, "method": {"name": "r²SCAN", "program": "dft", "known_error": "These runs use the DFT code's usual PAW data, as the ground state did."}, "notes": ["The hyperfine field rests on the calculated magnetic order, leaves out its orbital and dipolar parts, which can be as large, and isn't given as a value. It has hardly been tested at this nucleus, and may be several times off.", "Spin–orbit coupling is left out, which can move the gradients at and beside Ir. In our tests it moved some heavy elements' by next to nothing, and Bi's in Bi₂Se₃ by over half.", "The gradients are those of the magnetic state, whose order, uneven filling of the orbitals or slight distortion can give a site a gradient or an asymmetry that the structure's symmetry forbids.", "The remaining notes are on the crystal's structure and ground state.", "The magnetic orders were compared without spin–orbit coupling, which is strong on Ir, and can change which is lowest.", "r²SCAN can give a metal moments that are too large, or that the real one lacks, and can choose the wrong order."], "structure": {"cell": {"a": 8.022, "b": 3.597, "c": 5.095, "beta": 108.16}, "sites": [["Co", "2a", 0, 0, 0], ["Co", "4i", 0.3308, 0, 0.159], ["Co", "4i", 0.3339, 0, 0.6748], ["Ir", "2c", 0, 0, 0.5]], "relaxed_in": "r²SCAN", "starting_structure": "a calculated one from the Alexandria database"}, "values": {"sites": {"Ir": {"isomer_shift_mm_per_s": 0.85, "quadrupole_splitting_mm_per_s": -0.52, "Vzz_1e21_V_per_m2": -3.36, "asymmetry": 0.24, "Vzz_axis": "at 25° to its shortest bond (to Co)", "contact_hyperfine_field_T": null}}}, "ground_state": {"method": "r²SCAN", "program": "dft", "energy_above_hull_meV_per_atom": null, "magnetic_order": "ferromagnetic"}, "notes_on_the_results": {"notes": ["The parameters are for atoms at rest. Velocities are for the γ ray of 73 keV. The splitting has the sign of eQVzz, for the ground level's tabulated quadrupole moment Q of +751 mb (Stone, IAEA, INDC(NDS)-0833, 2021).", "At Ir the calculation gives a contact hyperfine field of −82.5 T, counted as positive along the crystal's net spin moment.", "By Löwdin's projections in the DFT code, Ir's d orbitals hold 8.16 electrons, and dxy + dx²−y² − (dxz + dyz)/2 − dz² is +0.02, with z along the axis of Vzz. These counts move charge from anions to cations, so they compare only between sites with like neighbours, and to about 0.03 electron. A positive imbalance makes Vzz more positive, but uneven p orbitals, which aren't counted, often outweigh it.", "The isomer shift is against Ir metal, from the density at the nucleus by a straight line that is fitted to the measured shifts of 7 sites. So few sites make the known error itself unsure, and five of them are complex ions, which we calculated in salts of our own choice.", "The remaining notes are on the crystal's structure and ground state.", "We don't give the energy above the hull, which is in doubt."]}, "run_times": {"this_property": ["r²SCAN single point with electric field gradients (6 atoms, 6,480 k-points, spin-polarised): 1.9 min on 16 vCPUs (Intel Xeon).", "r²SCAN single point with electric field gradients on a coarser k-mesh as a check (6 atoms, 2,800 k-points, spin-polarised): 1.9 min on 16 vCPUs (Intel Xeon).", "r²SCAN single point (6 atoms, 1,280 k-points, spin-polarised): 50 s on 16 vCPUs (AMD EPYC).", "Together these used 74 vCPU-minutes."]}}